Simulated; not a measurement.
{"formula": "Cu5Sn", "space_group": "C2", "property": "plasma frequency and Fermi velocity", "method": {"name": "r²SCAN", "program": "The DFT code and BoltzTraP2 26.3.1", "known_error": "In our tests on 28 metals, its plasma frequencies missed the measured ones by 13% in the median and were mostly too high, most of all in the magnets Fe and FeSn, at 1.7 and 2.6 times the measured."}, "notes": ["BoltzTraP2 interpolated the bands from 5561 irreducible k-points. The sums over the Fermi surface are at 300 K, without spin–orbit coupling. The plasma frequency is Drude's, unscreened. All electrons are taken to have one mean free path λ, which isn't calculated. Correlations that make electrons heavier are left out.", "The remaining notes are on the crystal's structure and ground state.", "r²SCAN puts grey tin, the reference for Sn, about 0.1 eV per atom too far below white tin, the metal (against the real difference in Mehl et al., arXiv:2010.07168). So a metal's formation energy can be about 0.1 eV too high for each Sn atom, as our fit to measured intermetallics also finds, with a wide scatter. That changes its energy above the hull only where elemental Sn is a competing phase."], "structure": {"cell": {"a": 8.011, "b": 4.579, "c": 5.065, "beta": 121.97}, "sites": [["Cu", "2a", 0, 0, 0], ["Cu", "4c", 0.1604, 0.5157, -0.0009], ["Cu", "4c", 0.1689, 0.6729, 0.504], ["Sn", "2b", 0, 0.1722, 0.5]], "relaxed_in": "r²SCAN", "starting_structure": "a calculated one from the Alexandria database"}, "values": {"plasma_frequency_eV": 6.78, "rms_fermi_velocity_1e5_m_per_s": 8.99, "resistivity_times_mean_free_path_1e-16_ohm_m2": 10.1, "lowest_plasma_frequency_eV": 6.56, "highest_plasma_frequency_eV": 6.98, "resistivity_times_mean_free_path_along_best_axis_1e-16_ohm_m2": 9.27, "resistivity_times_mean_free_path_along_worst_axis_1e-16_ohm_m2": 11.9}, "ground_state": {"method": "r²SCAN", "program": "dft", "energy_above_hull_meV_per_atom": 51, "magnetic_order": "none"}, "notes_on_the_results": {"notes": ["The plasma frequency is 6.98 eV along a, 6.81 along b and 6.56 normal to the ab plane, with a root mean square of 6.78. On their own k-mesh, these sums have 0.29 states per eV and atom at the Fermi level.", "The resistivity times λ is 9.27 × 10⁻¹⁶ Ω m² along a, 9.54 along b and 11.9 normal to the ab plane, with a harmonic mean of 10.1.", "The remaining notes are on the crystal's structure and ground state.", "The crystal's structure is within 0.1 Å of space group R32.", "Another structure of this formula, one from our own calculations in space group P-62m, lies 9 meV per atom below the crystal."]}, "run_times": {"this_property": ["r²SCAN single point with band energies (6 atoms, 560 k-points, bands at 251 k-points): 66 s on 4 vCPUs (Intel Xeon).", "r²SCAN single point with band energies, 11 runs (6 atoms, 560 k-points): from 10 s (bands at 687 k-points) to 22 s (bands at 1,112 k-points) on 16 vCPUs, summing to 3.2 min.", "BoltzTraP2, band interpolation and Boltzmann transport, 3 runs (6 atoms, 4 bands): from 10 s (251 irreducible k-points) to 23 s (1,902 irreducible k-points) on 4 vCPUs (AMD EPYC), summing to 44 s.", "BoltzTraP2, band interpolation and Boltzmann transport (6 atoms, 4 bands, 5,561 irreducible k-points): 83 s on 32 vCPUs (Intel Xeon).", "Together these used 1.7 vCPU-hours."]}}